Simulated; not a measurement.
{"formula": "HfCoZn", "space_group": "Cmcm", "property": "plasma frequency and Fermi velocity", "method": {"name": "r²SCAN", "program": "The DFT code and BoltzTraP2 26.3.1", "known_error": "In our tests on 28 metals, its plasma frequencies missed the measured ones by 13% in the median and were mostly too high, most of all in the magnets Fe and FeSn, at 1.7 and 2.6 times the measured."}, "notes": ["BoltzTraP2 interpolated the bands from 372 irreducible k-points. The sums over the Fermi surface are at 300 K, without spin–orbit coupling. The plasma frequency is Drude's, unscreened. All electrons are taken to have one mean free path λ, which isn't calculated. Correlations that make electrons heavier are left out."], "values": {"plasma_frequency_eV": 4.55, "rms_fermi_velocity_1e5_m_per_s": 5.06, "resistivity_times_mean_free_path_1e-16_ohm_m2": 12.9, "lowest_plasma_frequency_eV": 3.4, "highest_plasma_frequency_eV": 5.55, "resistivity_times_mean_free_path_along_best_axis_1e-16_ohm_m2": 9.38, "resistivity_times_mean_free_path_along_worst_axis_1e-16_ohm_m2": 21.7}, "structure": {"cell": {"a": 3.981, "b": 8.879, "c": 5.027}, "sites": [["Hf", "4c", 0, 0.2914, 0.25], ["Co", "4c", 0, 0.5965, 0.25], ["Zn", "4a", 0, 0, 0]], "relaxed_in": "r²SCAN", "starting_structure": "a calculated one from the Alexandria database"}, "ground_state": {"method": "r²SCAN", "program": "dft", "energy_above_hull_meV_per_atom": 0, "magnetic_order": "none"}, "notes_on_the_results": {"notes": ["The plasma frequency is 5.55 eV along a, 4.44 along c and 3.40 along b, with a root mean square of 4.55. On their own k-mesh, these sums have 0.46 states per eV and atom at the Fermi level.", "The resistivity times λ is 9.38 × 10⁻¹⁶ Ω m² along a, 12.4 along c and 21.7 along b, with a harmonic mean of 12.9."]}, "run_times": {"this_property": ["r²SCAN single point with band energies, 2 runs (6 atoms, 480 k-points): 19 s (bands at 320 k-points) and 21 s (bands at 172 k-points) on 4 vCPUs (AMD EPYC).", "r²SCAN single point with band energies (6 atoms, 480 k-points, bands at 372 k-points): 11 s on 16 vCPUs (AMD EPYC).", "BoltzTraP2, band interpolation and Boltzmann transport, 2 runs (6 atoms, 5 bands): 7 s (372 irreducible k-points) and 9 s (172 irreducible k-points) on 4 vCPUs (AMD EPYC).", "Together these used 6.7 vCPU-minutes."]}}